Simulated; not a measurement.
{"material": "amorphous SiO₂/largely crystalline HfO₂ with an oxide layer of 75% Pm and 25% Eu", "family": "dipole layers between amorphous silica and largely crystalline hafnia", "design": {"dopant": "Eu", "codopant": "Pm", "share": 75}, "added_cations_1e14_per_cm2": {"Eu": 1.81, "Pm": 5.44}, "method": "Learned potentials made this structure. NEP89 quenched the two films, and PET-MAD relaxed them, and then, with every mass set to 25 u, melted the middle of the stack at 5000 K, held it at 3200 K for 4.5 ps, cooled it to 1400 K in 9 ps and then to 100 K, and relaxed it. r²SCAN in VASP at 420 eV (PAW, Γ point, dipole correction) then relaxed it for up to 12 steps, towards 0.12 eV/Å. Atoms tagged 0 stayed where the potentials put them, and those tagged 2 moved as one body. A threshold shift is the vacuum step of a blank, which is the same stack with a layer of HfO₂, less this stack's. The learned potential is poor for open 4f shells, so it melted Y in place of Eu, and only the DFT relaxation tells the two apart. There Eu is trivalent, with its 4f electrons held in the core, so their levels are left out of the gap. The learned potential is poor for open 4f shells, so it melted La in place of Pm, and only the DFT relaxation tells the two apart. There Pm is trivalent, with its 4f electrons held in the core, so their levels are left out of the gap. Our DFT code has no PAW file of Eu, Gd or Yb with 4f in the core, so VASP calculated these cells. The undoped ones are our DFT code's.", "check_against_measurements": "This method missed its check: for six elements, differences between mean shifts were 0.32 V off, where 0.25 was allowed and predicting no change gives 0.44. That supports a large change's direction, and not its size. The other quantities are unchecked. No measured shift was compared for Eu. No measured shift was compared for Pm.", "limits": "There is no silicon channel, gate metal or fixed charge, and the layer was put at the interface by hand. The potentials have no explicit long-range electrostatics. PET-MAD's energies favour large dipoles more than r²SCAN's do, so it probably exaggerates differences between layers. The slab's free faces can set its gap. The melt's height is fixed by an assumed volume for each oxide, which the added thickness mostly repeats.", "note": "This is one small glass. Its step scatters from glass to glass by 0.6 to 1.2 V, depending on the layer, so only the mean of many is a prediction. A state's shares are of its weight inside VASP's PAW spheres, and another division would give other shares.", "caution": "Some of these results are doubtful; see the notes after them.", "zero_of_the_shifts": "The blank only adds HfO₂ to HfO₂, which should shift nothing, yet its vacuum step lies 0.26 ± 0.05 V from that of the stack with no layer, for an unknown cause. So the zero of these shifts is unsure by about that much, and those from the blank were mostly more negative than the measured ones.", "threshold_shift_of_all_cells_V": {"mean": -0.5, "standard_error": 0.063, "cells": 128, "mean_from_the_stack_with_no_layer": -0.236}, "r2SCAN": {"vacuum_step_hafnia_less_silica_eV": -1.519, "slab_gap_eV": 4.171, "highest_filled_state_shares": {"Si": 0.01, "O": 0.95, "Hf": 0.0, "Pm": 0.03, "Eu": 0.01}, "lowest_empty_state_shares": {"Si": 0.01, "O": 0.14, "Hf": 0.65, "Pm": 0.18, "Eu": 0.02}, "threshold_shift_V": -0.503, "largest_force_left_eV_per_angstrom": 0.116, "dopants": {"Eu": {"effective_coordination_number": 4.74, "oxygen_bond_angstrom": 2.299, "share_of_its_oxygens_on_Si": 0.4, "share_of_its_oxygens_on_Hf": 0.7}, "Pm": {"effective_coordination_number": 5.6, "oxygen_bond_angstrom": 2.379, "share_of_its_oxygens_on_Si": 0.48, "share_of_its_oxygens_on_Hf": 0.67}}, "Si_O_Si_bridges": 40, "oxygens_on_one_Si": 16, "O_O_bonds": 0}, "structure_from_the_learned_potentials": {"cell_angstrom": [10.5, 10.5, 30.0], "elements": "Si O Si O Si O Si Si O O O Si O Si O O O Si O O O O Si O Si O O O O Si O O O O O O Si Si Si Si Si O O O O O Si O O O O O O O O O Si O O O Si Si O O O Si O Si O O Si Si O O Hf Hf O O Hf O Hf O O O O Hf Hf O Hf O Hf O O Hf O O O O O Hf O Hf O O O O Hf O O O O Hf O O Hf O O Hf Hf O O Hf O Hf Hf O Hf O O O Hf O O O Hf O O O O O O Hf Hf O O Pm Eu Pm O O O O Pm O Pm O O Eu Pm O O Pm O O", "tags": "01010000111111011111110110011001001011101000011110000010000101001101001012122112212112211222111221112121111122121111221112221212122122122212122211111111111111111111", "positions_angstrom": [[3.743, 9.258, 7.556], [5.229, 3.573, 11.262], [0.996, 9.025, 6.715], [3.905, 1.442, 11.16], [5.669, 6.847, 7.722], [3.729, 0.395, 7.77], [1.188, 6.043, 6.395], [9.689, 3.949, 6.164], [7.691, 10.458, 14.635], [0.362, 6.568, 14.305], [8.059, 5.973, 14.649], [8.721, 0.714, 9.474], [2.035, 8.238, 11.089], [1.445, 3.968, 11.076], [6.398, 7.084, 9.147], [3.11, 7.827, 13.986], [3.357, 10.312, 13.188], [5.968, 8.308, 17.682], [0.254, 4.514, 10.149], [8.525, 9.615, 9.685], [5.134, 6.126, 12.017], [1.079, 2.494, 11.632], [3.985, 4.706, 6.517], [9.679, 4.53, 13.094], [4.132, 1.17, 12.758], [5.349, 4.508, 5.591], [6.988, 3.467, 7.424], [9.391, 1.227, 10.88], [5.62, 8.979, 13.634], [10.188, 5.199, 8.83], [9.614, 4.097, 7.791], [0.494, 0.536, 12.985], [8.946, 6.193, 9.114], [3.477, 3.138, 6.755], [1.592, 5.026, 12.309], [4.702, 2.614, 8.837], [6.045, 4.855, 11.76], [8.484, 8.981, 11.196], [4.153, 2.84, 10.342], [4.295, 1.884, 7.452], [8.256, 4.602, 13.878], [2.595, 9.152, 6.407], [4.532, 5.652, 7.767], [8.241, 4.316, 5.458], [0.747, 9.041, 8.325], [2.824, 3.774, 10.253], [0.618, 5.137, 13.629], [7.829, 7.508, 11.171], [1.322, 4.192, 14.766], [8.18, 1.117, 6.42], [0.695, 7.567, 6.048], [9.844, 1.242, 8.43], [0.072, 10.287, 6.226], [0.232, 5.026, 5.578], [1.308, 0.082, 10.354], [2.716, 5.594, 5.992], [6.854, 4.629, 6.273], [5.634, 1.477, 6.64], [7.288, 1.22, 8.831], [6.843, 4.272, 13.089], [9.772, 1.103, 6.778], [6.693, 10.18, 13.404], [5.046, 8.304, 7.22], [3.22, 8.6, 8.949], [7.213, 5.057, 10.659], [7.626, 6.452, 9.988], [6.85, 6.189, 6.783], [1.749, 9.093, 9.716], [0.929, 5.877, 8.006], [10.278, 2.436, 5.98], [0.429, 0.993, 11.42], [7.044, 1.832, 7.335], [9.086, 6.592, 18.748], [3.02, 3.077, 22.529], [4.074, 9.234, 15.093], [1.771, 6.569, 24.115], [5.874, 4.824, 24.539], [7.444, 9.92, 12.012], [3.342, 3.062, 20.412], [0.624, 4.82, 24.542], [1.772, 3.071, 24.115], [4.259, 1.23, 20.815], [8.269, 3.071, 22.529], [4.642, 3.12, 18.911], [2.44, 9.935, 16.137], [9.683, 8.319, 23.011], [7.021, 3.072, 24.116], [1.586, 3.622, 19.559], [0.212, 5.457, 19.176], [0.627, 8.32, 24.536], [4.434, 8.323, 23.011], [5.548, 10.073, 22.726], [4.115, 4.834, 20.928], [5.516, 4.864, 18.203], [0.967, 6.623, 17.403], [0.626, 1.322, 24.538], [8.268, 6.575, 22.529], [4.885, 8.057, 16.512], [9.14, 2.736, 18.864], [5.531, 10.047, 20.45], [3.067, 4.825, 24.487], [7.903, 6.68, 20.305], [0.297, 6.568, 22.726], [7.378, 1.627, 16.873], [4.318, 8.357, 20.84], [1.475, 6.768, 20.015], [8.728, 10.068, 20.345], [2.181, 2.633, 16.928], [0.299, 3.072, 22.725], [3.018, 10.071, 22.528], [9.513, 1.361, 20.953], [9.684, 4.82, 23.012], [1.833, 0.671, 18.765], [6.952, 4.687, 19.991], [0.67, 2.189, 18.248], [7.243, 4.54, 17.189], [8.318, 1.325, 24.487], [1.77, 10.07, 24.112], [8.542, 10.438, 16.499], [10.11, 1.538, 16.54], [5.28, 9.616, 18.508], [9.684, 1.322, 23.011], [5.876, 1.322, 24.541], [7.02, 6.572, 24.114], [8.014, 2.911, 20.447], [3.068, 8.322, 24.486], [3.365, 6.64, 20.331], [3.068, 1.324, 24.48], [7.02, 1.017, 20.267], [8.315, 4.823, 24.484], [4.434, 4.823, 23.012], [9.469, 4.925, 20.786], [8.319, 8.322, 24.487], [8.268, 10.073, 22.53], [8.633, 3.194, 16.889], [5.547, 3.072, 22.727], [3.018, 6.572, 22.529], [5.876, 8.325, 24.538], [0.005, 4.232, 17.44], [0.295, 10.071, 22.725], [9.475, 8.263, 20.886], [4.436, 1.322, 23.01], [7.022, 10.072, 24.116], [5.547, 6.574, 22.724], [4.59, 4.252, 16.446], [9.187, 6.89, 16.282], [4.096, 7.96, 12.117], [3.932, 1.09, 17.645], [3.69, 5.872, 18.487], [6.231, 6.946, 18.609], [8.29, 3.309, 14.879], [9.911, 8.843, 11.839], [1.501, 1.842, 14.661], [10.032, 9.087, 15.948], [5.82, 2.706, 15.032], [5.769, 1.044, 13.089], [7.408, 8.781, 17.064], [2.381, 4.897, 16.666], [0.908, 8.697, 13.43], [7.072, 8.736, 20.391], [9.438, 10.14, 18.467], [1.044, 9.011, 17.799], [3.658, 2.385, 13.725], [4.845, 0.604, 15.692]]}, "structure_after_r2SCAN": {"cell_angstrom": [10.5, 10.5, 30.0], "elements": "Si O Si O Si O Si Si O O O Si O Si O O O Si O O O O Si O Si O O O O Si O O O O O O Si Si Si Si Si O O O O O Si O O O O O O O O O Si O O O Si Si O O O Si O Si O O Si Si O O Hf Hf O O Hf O Hf O O O O Hf Hf O Hf O Hf O O Hf O O O O O Hf O Hf O O O O Hf O O O O Hf O O Hf O O Hf Hf O O Hf O Hf Hf O Hf O O O Hf O O O Hf O O O O O O Hf Hf O O Pm Eu Pm O O O O Pm O Pm O O Eu Pm O O Pm O O", "tags": "01010000111111011111110110011001001011101000011110000010000101001101001012122112212112211222111221112121111122121111221112221212122122122212122211111111111111111111", "positions_angstrom": [[3.743, 9.258, 7.556], [5.224, 3.455, 11.233], [0.996, 9.025, 6.715], [3.868, 1.367, 11.117], [5.669, 6.847, 7.722], [3.729, 0.395, 7.77], [1.188, 6.043, 6.395], [9.689, 3.949, 6.164], [7.68, 10.23, 14.42], [0.338, 6.468, 14.217], [8.082, 5.667, 14.809], [8.716, 0.683, 9.459], [1.905, 8.168, 11.031], [1.406, 3.885, 11.042], [6.398, 7.084, 9.147], [3.012, 7.89, 13.778], [3.218, 10.501, 13.267], [5.932, 8.158, 17.386], [0.224, 4.422, 10.105], [8.563, 9.567, 9.605], [5.018, 6.031, 11.828], [1.05, 2.429, 11.675], [3.985, 4.706, 6.517], [9.52, 4.557, 12.884], [4.125, 1.236, 12.732], [5.349, 4.508, 5.591], [6.988, 3.467, 7.424], [9.369, 1.175, 10.878], [5.483, 9.009, 13.394], [10.188, 5.199, 8.83], [9.614, 4.097, 7.791], [0.45, 0.423, 12.99], [8.946, 6.193, 9.114], [3.477, 3.138, 6.755], [1.526, 4.997, 12.221], [4.702, 2.614, 8.837], [5.979, 4.783, 11.682], [8.444, 8.944, 11.124], [4.12, 2.773, 10.324], [4.295, 1.884, 7.452], [8.174, 4.457, 13.787], [2.595, 9.152, 6.407], [4.532, 5.652, 7.767], [8.241, 4.316, 5.458], [0.747, 9.041, 8.325], [2.784, 3.691, 10.227], [0.478, 5.042, 13.48], [7.796, 7.46, 11.171], [1.092, 3.972, 14.546], [8.18, 1.117, 6.42], [0.695, 7.567, 6.048], [9.844, 1.242, 8.43], [0.072, 10.287, 6.226], [0.232, 5.026, 5.578], [1.292, 0.058, 10.356], [2.716, 5.594, 5.992], [6.854, 4.629, 6.273], [5.634, 1.477, 6.64], [7.288, 1.22, 8.831], [6.706, 4.309, 13.072], [9.772, 1.103, 6.778], [6.629, 10.151, 13.217], [5.046, 8.304, 7.22], [3.22, 8.6, 8.949], [7.174, 5.0, 10.605], [7.612, 6.409, 9.983], [6.85, 6.189, 6.783], [1.707, 9.079, 9.701], [0.929, 5.877, 8.006], [10.278, 2.436, 5.98], [0.392, 0.923, 11.443], [7.044, 1.832, 7.335], [8.927, 6.331, 18.448], [2.874, 2.873, 22.197], [4.015, 9.23, 14.904], [1.626, 6.365, 23.784], [5.729, 4.62, 24.207], [7.331, 9.916, 11.796], [3.201, 2.864, 20.103], [0.479, 4.616, 24.21], [1.626, 2.868, 23.784], [4.161, 1.038, 20.489], [8.124, 2.867, 22.198], [4.458, 2.929, 18.576], [2.428, 9.826, 16.063], [9.538, 8.115, 22.679], [6.876, 2.868, 23.784], [1.454, 3.478, 19.292], [0.091, 5.286, 18.93], [0.482, 8.116, 24.204], [4.288, 8.12, 22.679], [5.403, 9.869, 22.394], [3.978, 4.628, 20.607], [5.364, 4.691, 17.934], [0.835, 6.588, 17.222], [0.481, 1.118, 24.206], [8.123, 6.371, 22.197], [4.898, 7.95, 16.169], [9.075, 2.57, 18.568], [5.436, 9.856, 20.144], [2.922, 4.621, 24.156], [7.744, 6.491, 19.984], [0.152, 6.364, 22.394], [7.404, 1.407, 16.607], [4.212, 8.16, 20.533], [1.347, 6.571, 19.782], [8.613, 9.869, 20.032], [2.126, 2.463, 16.695], [0.154, 2.868, 22.393], [2.872, 9.867, 22.196], [9.38, 1.16, 20.64], [9.539, 4.616, 22.68], [1.73, 0.552, 18.582], [6.83, 4.514, 19.716], [0.595, 2.04, 17.972], [6.964, 4.043, 16.93], [8.173, 1.121, 24.155], [1.625, 9.866, 23.781], [8.528, 10.293, 16.231], [10.079, 1.393, 16.274], [5.18, 9.449, 18.208], [9.539, 1.118, 22.68], [5.73, 1.118, 24.209], [6.874, 6.369, 23.782], [7.918, 2.722, 20.117], [2.923, 8.118, 24.154], [3.227, 6.456, 20.048], [2.922, 1.12, 24.149], [6.925, 0.809, 19.94], [8.17, 4.619, 24.152], [4.288, 4.619, 22.68], [9.354, 4.694, 20.494], [8.174, 8.118, 24.156], [8.123, 9.869, 22.198], [8.597, 3.019, 16.584], [5.402, 2.868, 22.395], [2.873, 6.368, 22.197], [5.731, 8.121, 24.206], [-0.083, 4.12, 17.177], [0.15, 9.867, 22.394], [9.331, 8.062, 20.572], [4.29, 1.118, 22.678], [6.876, 9.868, 23.785], [5.402, 6.37, 22.392], [4.448, 4.217, 16.177], [9.231, 6.863, 16.158], [4.039, 7.901, 11.864], [3.781, 0.901, 17.472], [3.568, 5.753, 18.223], [6.151, 6.759, 18.28], [8.204, 3.043, 14.596], [9.835, 8.815, 11.834], [1.605, 1.739, 14.469], [10.09, 8.963, 15.675], [5.754, 2.693, 14.999], [5.757, 1.065, 13.034], [7.414, 8.628, 16.853], [2.244, 4.826, 16.382], [0.817, 8.611, 13.395], [6.954, 8.539, 20.057], [9.429, 9.943, 18.201], [0.975, 8.948, 17.562], [3.7, 2.513, 13.638], [4.764, 0.598, 15.556]]}, "notes_on_the_results": {"known_limit": "Where our DFT code holds a lanthanide's 4f shell in the core, it uses pslibrary's PAW files with an added f projector. That projector was set by agreement with VASP, so a repeat in VASP isn't wholly independent. "}, "run_times": ["melt and quench of 2 cells with the learned potential PET-MAD, 64 runs (164 atoms): 1,916 to 7,999 s each on 4 vCPUs (AMD EPYC, Intel Xeon).", "r²SCAN relaxation in VASP, 128 runs (164 atoms): 861 to 7,116 s each on 16 vCPUs (AMD EPYC, Intel Xeon).", "HSE06 single point in VASP, 4 runs (164 atoms): 1,146 to 2,007 s each on 16 vCPUs (AMD EPYC)."]}